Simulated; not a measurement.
{"formula": "FePd", "space_group": "P4/mmm", "property": "surface energy and work function", "of": {"face": "(0 0 1)", "terminations": ["Pd, with Fe at 1.87 Å beneath it as cut", "Fe, with Pd at 1.87 Å beneath it as cut"]}, "method": {"name": "r²SCAN on a slab", "program": "dft", "known_error": "In our r²SCAN tests on four faces of Fe and Ni, work functions were 0.25 to 1.0 eV too low, and Fe's mean surface energy matched measurement; other magnets' are untested."}, "notes": ["The slab was started in the crystal's magnetic order, and no other was tried at the face.", "The surface stress is rough: in our test on one face of a metal, it went from 0.8 to 1.9 N/m with the mesh and the thickness.", "The moments are sizes, for each element's outermost atoms, however deep those lie. Each is within a sphere whose radius is about 0.4 of its atom's shortest bond, so a change in that bond at the face changes the value by that alone.", "The cut breaks 54.6 Fe–Pd (2.68 Å) bonds per nm², for the two new faces together.", "The slab's two sides differ, so its energy and stress are their means, and any pair of numbers is in the order of the terminations.", "The slab is bare and stoichiometric. A learned potential (PET-OMat) chose its cut and starting positions, from which r²SCAN relaxed it, with its middle held. A reconstruction may have been missed, and no other thickness was tried.", "The remaining notes are on the crystal's structure and ground state.", "r²SCAN puts the magnetic metals Cr, Fe and Co too low in energy beside many of their compounds, so one that has been made can seem unstable, most of all where that element is among its competing phases.", "r²SCAN can give a metal moments that are too large, or that the real one lacks, and can choose the wrong order."], "structure": {"cell": {"a": 2.706, "c": 3.738}, "sites": [["Fe", "1a", 0, 0, 0], ["Pd", "1d", 0.5, 0.5, 0.5]], "relaxed_in": "r²SCAN", "starting_structure": "a calculated one from the Materials Project", "slab": {"atoms": 8, "thickness_A": 15.0, "surface_cell": {"a": 2.71, "b": 2.71, "gamma": 90.0}}}, "values": {"mean_surface_energy_J_per_m2": 2.06, "work_function_eV": [4.62, 4.38], "mean_tensile_surface_stress_averaged_over_directions_N_per_m": 2.0, "outer_atoms_move_out_from_slab_middle_A": [{"Pd": -0.07}, {"Fe": -0.02}], "moment_within_spheres_of_topmost_atoms_μB": [{"Pd": 0.32, "Fe": 3.31}, {"Pd": 0.37, "Fe": 3.28}], "their_moment_within_spheres_in_the_crystal_μB": [{"Pd": 0.37, "Fe": 3.26}, {"Pd": 0.37, "Fe": 3.26}]}, "ground_state": {"method": "r²SCAN", "program": "dft", "energy_above_hull_meV_per_atom": 3, "magnetic_order": "ferromagnetic"}, "run_times": {"this_property": ["The learned potential PET-OMat, first guess at the structure, which DFT may not use (2 atoms): 14 s on 4 vCPUs (AMD EPYC).", "The learned potential PET-OMat, screening and relaxations of candidate slabs, 3 runs (at most 96 atoms): from 18 s (1 face) to 64 s (12 faces) on 16 vCPUs, summing to 1.7 min.", "r²SCAN relaxation in a fixed cell, 4 runs (spin-polarised, cell with vacuum): from 52 s (8 atoms, 196 k-points, 3 steps) to 5.8 min (24 atoms, 70 k-points, 5 steps) on 16 vCPUs (AMD EPYC), summing to 14 min.", "r²SCAN single point, 3 runs (spin-polarised, cell with vacuum): from 2.3 min (24 atoms, 160 k-points) to 2.8 min (14 atoms, 240 k-points) on 16 vCPUs, summing to 7.8 min.", "r²SCAN single point, 5 runs (spin-polarised): from 52 s (2 atoms, 7,200 k-points) to 4.0 min (4 atoms, 3,840 k-points) on 4 vCPUs, summing to 11 min.", "Together these used 6.9 vCPU-hours.", "These runs were for 4 cuts of its faces together."]}}